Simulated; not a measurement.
{"what": "The passage of one CH₄ molecule from the gas through monolayer h-BN with a 13-atom hole (the three rings about one B) whose 9 rim atoms each carry one H.", "series": ["Gases through monolayer h-BN with a 13-atom hole (the three rings about one B) whose 9 rim atoms each carry one H (the gas changes)", "CH₄ through openings in monolayer h-BN (the opening changes)"], "method": "Plane-wave PAW DFT in VASP 6.6.1, with Gaussian smearing of 0.01 eV, and a correction of the energy for the cell's dipole. Structures, and every value that names no other method, are from r²SCAN+rVV10 on Γ alone, at its own lattice constant. Structures, paths and vibrations are on quicker settings (450 eV, coarser grids and softer datasets), and the values under energies are single points at 500 eV. At each minimum and top the next lower total moment was tried too. So was the next higher, if the free guest and the empty sheet have that much, if moments were opposed, or if the gap for turning a spin was under 1.2 eV. Where a low-lying state had two or more unpaired electrons on separate atoms, one start with those opposed was tried as well. The values of HSE06+D3(BJ), rev-vdW-DF2, RPBE+D3(0) are single points at those structures, from r²SCAN+rVV10's lowest spin state and any of another total within 0.4 eV, and not their own minima or saddles. D3 is added by the library dftd3, with no three-body term. The periodic cell is neutral, with one guest, and the sheet free-standing, with no substrate or field. Spin is collinear, with no spin–orbit coupling. Energies are static, with no zero-point or thermal terms, except where they say so.", "search": "The learned potential PET-MAD-S 1.6 proposed the structures. It relaxed the gas from 36 random places and turns within the sheet, each at a fixed height and within 4.0 Å of the defect's middle, and from ten above it. From 1 of the lowest of those in which the gas and the sheet stayed whole, it pulled the gas out to both sides, which gave 1 whole way through. r²SCAN+rVV10 followed the lowest from end to end, by our own optimiser: each image was relaxed across the path, with a spring to its proposed place, and the saddles of any highest humps were then converged with no spring. A saddle's order was tested only in the gas's own vibrations. Minima were relaxed in r²SCAN+rVV10 with every atom free and the cell fixed. No way was tried on which the gas comes out in pieces or changes atoms with the sheet, and reactions weren't searched for, so a lower route or minimum may exist.", "lab_check": "This kind missed four of its five marks against measurements, in r²SCAN+rVV10, one of them only for want of two rates. The barriers out of bilayer silica's cage for Ar, Kr and Xe are 1% under, 11% over and 22% over those that we infer from release temperatures on Ru (Zhong et al., Adv. Funct. Mater. 29, 1806583), so their rise from Ar to Xe is 57% too steep. Ten wells on graphene are 19% deeper in all than values scaled from graphite's, and neon's twice as deep. Three wells' heights are within 4%. Of twelve measured limits on rates through perfect sheets, ten are met, and for two we have no rate. We found no measured barrier for a known vacancy, boundary or hole, so those are unchecked.", "known_errors": "The search can miss a lower path or minimum. Eight random cases were searched again, harder and from another seed: seven gave the same within 2 meV, and one a top 16% higher. In cells 1.8 times as large, three cases on graphene and h-BN had tops and wells within 7%. The other functionals are at the main one's lattice constant, so part of their spread is strain. In graphene and h-BN, RPBE gains about 0.8 eV for each Å by which the sheet's bonds lengthen in all, which can be most of a low barrier, and rev-vdW-DF2 a third of that. On the chalcogenides that turns the relaxations' noise into up to 0.01 eV, or all of helium's well. ", "definitions": "Energies count from the free, relaxed gas and the empty sheet, unless they say otherwise. The path runs from above the sheet to below it. A height is that of the gas's centre of mass over the sheet's middle plane, as that lies about the opening. A well is a minimum in which the gas is whole, and none of its atoms lies within 1.2 times their covalent radii's sum of one of the sheet's. A minimum that fails that test counts as bonded, but for a noble gas's. The energy that is simply called the well's is that of the lowest before the path's first hump, or where the faces are alike, of any deeper one after its last, whose mirror image would come first. One within the opening is any between the first and last humps, and can lie outside the sheet. The contacts are the shortest, and the tightest for the atoms' covalent radii, and needn't be whole shells. An element's widening is the mean move, away from the gas and within the sheet's plane, of its atom that is nearest to the gas and any up to 0.3 Å further.", "empty_sheet": {"cell": "B41N42H9", "lattice_constant_A": 2.498, "faces_are_alike": true, "widest_straight_channel_radius_to_the_nuclei_A": 2.93, "buckling_A": 0.76, "cell_moment_muB": 0, "gap_between_the_cells_levels_at_Γ_eV": {"r²SCAN+rVV10": 5.05, "HSE06+D3(BJ)": 5.57}, "about": "This is the lowest form that was found from starts near the plain cut. One whose atoms have hopped to other sites could be lower.", "largest_move_as_the_opening_relaxed_A": 0.74}, "free_gas": {"bonds_A": ["C–H 1.090", "C–H 1.090", "C–H 1.090", "C–H 1.090"], "moment_muB": 0}, "outcome": "In r²SCAN+rVV10 the top lies under the free gas, so it's a barrier only to a molecule that has settled in a well.", "energies": {"top_over_the_free_gas_eV": {"r²SCAN+rVV10": -0.164, "HSE06+D3(BJ)": -0.158, "rev-vdW-DF2": -0.12, "RPBE+D3(0)": -0.179}, "well_over_the_free_gas_eV": {"r²SCAN+rVV10": -0.21, "HSE06+D3(BJ)": -0.208, "rev-vdW-DF2": -0.179, "RPBE+D3(0)": -0.224}, "well_before_the_top_over_the_free_gas_eV": {"r²SCAN+rVV10": -0.204, "HSE06+D3(BJ)": -0.205, "rev-vdW-DF2": -0.173, "RPBE+D3(0)": -0.221}, "top_over_the_well_eV": {"r²SCAN+rVV10": 0.046, "HSE06+D3(BJ)": 0.05, "rev-vdW-DF2": 0.059, "RPBE+D3(0)": 0.045}}, "agreement": {"top_over_the_free_gas": "The 4 functionals span 0.059 eV (36% of r²SCAN+rVV10's value), and agree on the sign.", "well_over_the_free_gas": "The 4 functionals span 0.045 eV (21% of r²SCAN+rVV10's value), and agree on the sign."}, "the_gas's_vibrations_per_cm": {"about": "Harmonic, with the sheet held still, and negative where imaginary. Those under about 100 are within the noise.", "free": [1318, 1319, 1320, 1554, 1557, 3023, 3142, 3143, 3145], "at_the_top": [-36, 22, 80, 138, 195, 1309, 1314, 1316, 1545, 1550, 3026, 3129, 3130, 3142], "along_the_path": -116}, "what_zero_point_energy_would_add_to_the_top_eV": 0.028, "well_before_the_top": {"height_A": 1.03, "from_the_axis_A": 0.08, "own_bonds_A": ["C–H 1.092", "C–H 1.090", "C–H 1.091", "C–H 1.090"], "closest_contacts_A": ["H to H 2.42", "H to H 2.45", "H to H 2.47", "C to H 3.06", "H to H 2.61", "H to H 2.63"], "bader_charge_e": 0.0, "largest_move_of_a_sheet_atom_A": 0.71, "cell_moment_muB": 0, "gap_between_the_cells_levels_at_Γ_eV": {"r²SCAN+rVV10": 5.04, "HSE06+D3(BJ)": 5.68}}, "well_after_the_top": {"height_A": -1.06, "from_the_axis_A": 0.04, "own_bonds_A": ["C–H 1.091", "C–H 1.091", "C–H 1.093", "C–H 1.092"], "closest_contacts_A": ["H to H 2.45", "H to H 2.50", "H to H 2.50", "H to H 2.52", "H to H 2.58", "H to H 2.59"], "bader_charge_e": 0.0, "largest_move_of_a_sheet_atom_A": 0.86, "cell_moment_muB": 0, "gap_between_the_cells_levels_at_Γ_eV": {"r²SCAN+rVV10": 5.05, "HSE06+D3(BJ)": 5.68}}, "top_of_the_path": {"height_A": -0.49, "from_the_axis_A": 0.09, "own_bonds_A": ["C–H 1.091", "C–H 1.090", "C–H 1.091", "C–H 1.091"], "closest_contacts_A": ["H to H 2.18", "H to H 2.18", "H to H 2.30", "H to H 2.35", "H to H 2.35", "H to H 2.35"], "bader_charge_e": 0.01, "widening_A": {"H": 0.0}, "largest_move_of_a_sheet_atom_A": 0.6, "cell_moment_muB": 0, "gap_between_the_cells_levels_at_Γ_eV": {"r²SCAN+rVV10": 5.03, "HSE06+D3(BJ)": 5.7}, "energy_of_deforming_the_sheet_alone_eV": 0.0}, "path": {"about": "In r²SCAN+rVV10 on the quicker settings, with the smearing's entropy. Here energies count from the first image, in which the gas is already near the sheet, at about -0.04 eV from the free gas. The images include the saddles that were climbed. The others are only roughly relaxed, on springs, and can lie a few per cent over those. Of two humps that mirror each other only one was climbed.", "images_height_A": [4.1, 3.55, 3.0, 2.47, 2.06, 1.62, 1.17, 0.74, 0.26, -0.27, -0.72, -0.49, -1.28, -1.63, -2.05, -2.5, -2.99, -3.54, -4.09], "images_eV": [0.0, -0.02, -0.05, -0.07, -0.1, -0.13, -0.16, -0.15, -0.14, -0.14, -0.14, -0.12, -0.15, -0.13, -0.1, -0.07, -0.05, -0.02, 0.0], "saddles": [{"height_A": -0.49, "eV": -0.12}]}, "structures": {"about": "Cartesian positions in Å, from r²SCAN+rVV10, of the guest and then of 30 of the sheet's atoms about its way.", "cell": [[14.99, 8.654, 0.0], [-14.99, 8.654, 0.0], [0.0, 0.0, 14.0]], "empty": ["B 3.76 -2.17 0.02", "N 3.79 -0.75 -0.03", "B 5.00 0.00 -0.08", "B -3.77 2.18 -0.01", "B -2.50 4.33 -0.18", "N -1.25 3.66 -0.31", "B 0.00 4.35 -0.30", "N 1.25 3.67 -0.37", "B 3.78 2.18 -0.23", "B 2.50 4.34 -0.27", "B -2.51 -4.33 0.29", "N -1.25 -5.06 0.25", "B 0.00 -4.37 0.26", "N 1.24 -5.05 0.17", "B 2.50 -4.33 0.11", "N 2.54 -2.91 0.09", "B -3.77 -2.17 0.31", "N -2.55 -2.91 0.39", "B -5.00 0.00 0.18", "N -3.80 -0.75 0.32", "N -4.99 1.45 0.08", "H -1.68 -2.41 0.45", "H -2.93 -0.25 0.37", "H -2.74 1.58 -0.01", "H -1.25 2.66 -0.36", "H 1.25 2.66 -0.43", "H 2.75 1.58 -0.31", "H 2.92 -0.24 -0.04", "H 1.67 -2.40 0.10", "H 0.00 -3.17 0.36"], "well_before_the_top": ["C -0.06 0.05 1.03", "H 0.16 -0.06 -0.03", "H 0.55 0.85 1.45", "H 0.17 -0.88 1.55", "H -1.11 0.29 1.17", "B 3.77 -2.17 0.30", "N 3.80 -0.75 0.36", "B 5.00 0.00 0.25", "B -3.78 2.18 -0.28", "B -2.50 4.33 -0.16", "N -1.25 3.66 -0.17", "B 0.00 4.34 -0.10", "N 1.25 3.65 -0.07", "B 3.78 2.18 0.16", "B 2.50 4.33 0.00", "B -2.50 -4.32 -0.07", "N -1.24 -5.05 0.00", "B 0.00 -4.36 0.08", "N 1.24 -5.05 0.14", "B 2.50 -4.33 0.20", "N 2.55 -2.91 0.32", "B -3.76 -2.17 -0.19", "N -2.54 -2.91 -0.16", "B -5.00 0.00 -0.22", "N -3.79 -0.75 -0.27", "N -5.00 1.45 -0.23", "H -1.67 -2.40 -0.19", "H -2.92 -0.25 -0.34", "H -2.75 1.59 -0.39", "H -1.24 2.65 -0.20", "H 1.25 2.65 -0.10", "H 2.74 1.58 0.20", "H 2.93 -0.25 0.42", "H 1.68 -2.41 0.37", "H 0.00 -3.16 0.11"], "well_after_the_top": ["C 0.02 0.03 -1.05", "H 0.88 -0.45 -1.53", "H 0.12 1.12 -1.17", "H -0.02 -0.23 0.01", "H -0.89 -0.30 -1.55", "B 3.76 -2.17 -0.10", "N 3.79 -0.75 -0.07", "B 4.99 0.00 0.00", "B -3.77 2.18 0.08", "B -2.50 4.33 0.21", "N -1.25 3.66 0.34", "B 0.00 4.35 0.31", "N 1.25 3.67 0.37", "B 3.78 2.18 0.16", "B 2.50 4.33 0.25", "B -2.50 -4.33 -0.19", "N -1.25 -5.06 -0.20", "B 0.00 -4.37 -0.24", "N 1.25 -5.06 -0.17", "B 2.50 -4.33 -0.15", "N 2.54 -2.91 -0.16", "B -3.76 -2.17 -0.18", "N -2.55 -2.91 -0.24", "B -5.00 0.00 -0.08", "N -3.79 -0.75 -0.16", "N -4.99 1.45 -0.01", "H -1.67 -2.41 -0.28", "H -2.92 -0.24 -0.17", "H -2.74 1.58 0.10", "H -1.25 2.66 0.39", "H 1.25 2.66 0.43", "H 2.74 1.58 0.22", "H 2.91 -0.24 -0.07", "H 1.67 -2.40 -0.18", "H 0.00 -3.17 -0.33"], "top_of_the_path": ["C -0.03 -0.09 -0.49", "H 0.76 -0.12 -1.24", "H -0.02 0.88 0.02", "H 0.12 -0.87 0.25", "H -0.99 -0.22 -0.99", "B 3.77 -2.18 -0.29", "N 3.80 -0.75 -0.30", "B 5.00 0.00 -0.20", "B -3.78 2.19 0.30", "B -2.50 4.33 0.19", "N -1.25 3.66 0.19", "B 0.00 4.34 0.12", "N 1.25 3.66 0.09", "B 3.78 2.18 -0.11", "B 2.50 4.33 0.02", "B -2.50 -4.32 0.03", "N -1.24 -5.05 -0.06", "B 0.00 -4.36 -0.17", "N 1.24 -5.05 -0.20", "B 2.50 -4.33 -0.25", "N 2.55 -2.91 -0.35", "B -3.76 -2.17 0.18", "N -2.54 -2.91 0.14", "B -5.00 0.00 0.24", "N -3.79 -0.75 0.28", "N -5.00 1.45 0.25", "H -1.67 -2.40 0.16", "H -2.92 -0.25 0.35", "H -2.75 1.59 0.41", "H -1.25 2.65 0.23", "H 1.25 2.65 0.10", "H 2.74 1.58 -0.14", "H 2.92 -0.25 -0.34", "H 1.68 -2.41 -0.42", "H -0.01 -3.17 -0.24"]}, "run_times": ["r²SCAN+rVV10 relaxations of the perfect sheet's unit in VASP, at eight lattice constants (2 atoms): 412 s on 8 vCPUs (AMD EPYC).", "starting structures, relaxed by the learned potential PET-MAD-S 1.6, 2 runs (92 atoms): 110 to 411 s each on 4 vCPUs (AMD EPYC).", "r²SCAN+rVV10 relaxation in VASP, with any trials of other spin states, 8 runs (92 to 97 atoms): 698 to 10,265 s each on 16 vCPUs (AMD EPYC, Intel Xeon).", "r²SCAN+rVV10 relaxation in VASP, with any trials of other spin states (5 atoms): 128 s on 8 vCPUs (AMD EPYC).", "a search for resting places and paths, by the learned potential PET-MAD-S 1.6 (97 atoms): 766 s on 8 vCPUs (Intel Xeon).", "r²SCAN+rVV10 relaxation of one image across its path, in VASP, 19 runs (97 atoms): 230 to 586 s each on 16 vCPUs (AMD EPYC, Intel Xeon).", "r²SCAN+rVV10 search for a saddle in VASP, with the guest's vibrations and any trials of other spin states there (97 atoms): 4,794 s on 16 vCPUs (AMD EPYC).", "single points in VASP, with any trials of other spin states, by r²SCAN+rVV10, rev-vdW-DF2, RPBE+D3(0), 4 runs (92 to 97 atoms): 753 to 1,008 s each on 16 vCPUs (AMD EPYC, Intel Xeon).", "single points in VASP, with any trials of other spin states, by r²SCAN+rVV10, HSE06+D3(BJ), 4 runs (92 to 97 atoms): 506 to 609 s each on 32 vCPUs (AMD EPYC, Intel Xeon).", "single points in VASP, with any trials of other spin states, by r²SCAN+rVV10 (92 atoms): 468 s on 16 vCPUs (AMD EPYC).", "the guest's vibrations by finite differences, in r²SCAN+rVV10, in VASP (5 atoms): 1,529 s on 8 vCPUs (AMD EPYC).", "single points in VASP, with any trials of other spin states, by r²SCAN+rVV10, rev-vdW-DF2, RPBE+D3(0) (5 atoms): 307 s on 8 vCPUs (AMD EPYC).", "single points in VASP, with any trials of other spin states, by r²SCAN+rVV10, HSE06+D3(BJ) (5 atoms): 232 s on 8 vCPUs (AMD EPYC).", "single points in VASP, with any trials of other spin states, by r²SCAN+rVV10 (5 atoms): 59 s on 8 vCPUs (Intel Xeon)."]}